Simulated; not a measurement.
{"formula": "YPd2F11", "space_group": "I4/mcm", "property": "band gap", "method": {"name": "HSE06, without phonons or spin–orbit coupling, but for the values that name the coupling", "program": "dft", "known_error": "We have no test on such crystals, and in our tests on nine compounds of Pd, Pt or Ir without moments, none an oxide, fluoride or chloride, HSE06 missed the measured gap by 0.3 eV on average, either way."}, "notes": ["If this gap lies between the filled and the empty d levels of Pd, excitations within that shell can absorb light far below it.", "Coordinates of k are in the reciprocal axes of the conventional cell."], "values": {"band_gap_eV": 3.37, "gap_type": "indirect", "valence_top_at": "Γ", "conduction_bottom_at": "zone-boundary point k = (0, 0, 1)", "least_direct_gap_eV": 3.41, "least_direct_gap_at": "Γ", "band_gap_with_spin_orbit_eV": 3.37}, "structure": {"cell": {"a": 8.67, "c": 10.155}, "sites": [["Y", "4a", 0, 0, 0.25], ["Pd", "8h", 0.1661, 0.6661, 0], ["F", "4d", 0, 0.5, 0], ["F", "8h", 0.3153, 0.8153, 0], ["F", "32m", 0.0613, 0.2172, 0.3661]], "relaxed_in": "r²SCAN", "starting_structure": "a calculated one from the Alexandria database"}, "ground_state": {"method": "r²SCAN", "program": "dft", "energy_above_hull_meV_per_atom": 52, "band_gap_eV": 1.6, "magnetic_order": "none"}, "notes_on_the_results": {"notes": ["Spin–orbit coupling doesn't change the gap in r²SCAN on this structure, and so is taken not to change HSE06's."]}, "run_times": {"this_property": ["HSE06 single point with band energies (28 atoms, 3×3×3 k-mesh, bands at 5 k-points): 33 s on 16 vCPUs (AMD EPYC).", "r²SCAN+SOC single point with band energies (28 atoms, 3×3×3 k-mesh, with a search for the band edges over many further k-points): 18 s on 16 vCPUs (AMD EPYC).", "Together these used 14 vCPU-minutes.", "Of these, the runs added for a study of the band edges with spin–orbit coupling (methods run: r²SCAN+SOC) used 4.8 vCPU-minutes.", "A calculation may also rest on runs that weren't added for it."]}}